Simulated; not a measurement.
{"material": "Ni₂Ga₃ on GaN(000-1)", "family": "contacts to nitride semiconductors", "design": {"semiconductor": "GaN", "face": "(000-1)", "contact": "Ni2Ga3"}, "name": "Ni₂Ga₃ on GaN(000-1)", "semiconductor": "GaN", "semiconductor_face": "(000-1)", "contact": "Ni2Ga3", "contact_structure": "relaxed from COD 7221118", "contact_space_group": "P-3m1", "spin": "none, so any magnetic order is left out", "terminating_element": null, "segregated_element": null, "method": "Periodic cells of alternating semiconductor and contact, each with two interfaces and its own orientation of the contact, which takes the strain. The learned potential PET-MAD chose each cell's endings and arrangement. Our DFT code then relaxed all but the semiconductor's middle in r²SCAN (PAW, 480 eV). A barrier joins r²SCAN's Fermi level to the bulk's HSE06 band edges through the electrostatic potential in that middle, with spin–orbit coupling in the valence edge. It is the named face's, and the interface energy is the mean of that face's and the opposite one's. The interface energy is against the bulk semiconductor and the strained contact, whose strain energy is the learned potential's, at the chemical potentials given, which are in the middle of any range that is left free, and against the pure element for any added atoms. That with no reservoir has each cell at the potentials that favour it least, of those that the two crystals allow. A relaxation has settled once its forces are under 0.12 eV/Å and the next step promises under 0.03 eV, or once they are under 0.35 eV/Å and two steps have gained under 0.03 eV.", "check_against_measurements": {"summary": "This method failed its comparison with measurements on such contacts. Against published electron barriers of 13 contacts on GaN and AlN, it was 1.16 eV off (root mean square), though studies of n-type and p-type layers differ by more than that among themselves. Within one study, the difference between two contacts was 1.00 eV off, which is worse than the 0.42 eV of predicting none. AlGaN₂, BN, most compounds and interface energies are unchecked. That comparison came before the search was made to favour stoichiometric faces, and a rerun of most of its cases was still worse than predicting none. The calculated gaps of GaN and AlN are 3.15 and 5.61 eV, against a measured 3.43 (Liu et al., MRS Proceedings) and 6.02 (Physical Review B 82, 075208, 2010). So these values are this method's, and aren't known to be a real contact's.", "properties": {}}, "notes": ["on this polar face the barrier is rough, as the potential's slope in the semiconductor's middle is followed in a straight line to the face", "every interface is clean and at 0 K; the search lets the outer 3 to 4 Å of each crystal mix, which for a reactive metal can take up most or all of the contact, as that may be only 11 Å thick", "the search is short and can miss the lowest arrangement, and the barriers have no image lowering or band bending", "the k-mesh is shifted to leave out the zone's centre, so states at a band's very edge aren't sampled; a negative barrier means that the Fermi level lies in the band, and its size is rough", "VASP supplied the band edges' small steps from the k-mesh to the true extrema, and the spin–orbit shift", "in choosing the cells, any more or less N than a stoichiometric face has was priced at whichever end of the semiconductor's range of chemical potentials favours it least", "the search could add or remove outer atoms, so the element that meets the contact needn't be the one that usually ends this face"], "electron_barrier_eV": 1.18, "hole_barrier_eV": 1.98, "hse06_band_gap_eV": 3.15, "interface_energy_J_per_m2": 1.58, "interface_energy_with_no_reservoir_J_per_m2": 1.68, "values_are": "means over the cells", "cells_without_a_result": 0, "barrier_standard_error_eV": 0.27, "barrier_standard_error_is": "from these cells' scatter", "chemical_potentials_against_the_elements_eV": {"Ga": -0.35, "N": -0.95, "Ni": -0.53}, "cells": [{"contact_face": "(10-11)", "contact_strains_percent": [2.8, -4.9], "area_angstrom2": 70.4, "formula": "Ga116N72Ni26", "electron_barrier_eV": 0.9, "hole_barrier_eV": 2.25, "interface_energy_J_per_m2": 1.37, "rough_electron_barrier_at_the_opposite_face_eV": 1.1, "k_mesh": [4, 2, 1], "largest_force_eV_per_angstrom": 0.092, "relaxation_settled": true, "thickest_mixed_layer_angstrom": 0.0, "contact_atoms": 70, "contact_atoms_over_3.6_angstrom_from_the_semiconductors": 52, "structure_from_the_learned_potential": {"lattice_angstrom": [[-3.188, 5.523, 0.0], [-7.971, -8.284, 0.0], [2.196, 6.46, 37.52]], "species": ["Ga", "Ga", "Ga", "Ga", "Ga", "Ga", "Ga", "Ga", "Ga", "Ni", "Ni", "Ni", "Ni", "Ni", "Ni", "Ga", "Ga", "Ga", "Ga", "Ga", "Ga", "Ga", "Ga", "Ga", "Ni", "Ga", "Ga", "Ga", "Ga", "Ga", "Ga", "Ga", "Ga", "N", "N", "N", "N", "N", "N", "N", "N", "Ga", "Ga", "Ga", "Ga", "Ga", "Ga", "Ga", "Ga", "N", "N", "N", "N", "N", "N", "N", "N", "Ga", "Ga", "Ga", "Ga", "Ga", "Ga", "Ga", "Ga", "N", "N", "N", "N", "N", "N", "N", "N", "Ga", "Ga", "Ga", "Ga", "Ga", "Ga", "Ga", "Ga", "N", "N", "N", "N", "N", "N", "N", "N", "Ga", "Ga", "Ga", "Ga", "Ga", "Ga", "Ga", "Ga", "N", "N", "N", "N", "N", "N", "N", "N", "Ga", "Ga", "Ga", "Ga", "Ga", "Ga", "Ga", "Ga", "N", "N", "N", "N", "N", "N", "N", "N", "Ga", "Ga", "Ga", "Ga", "Ga", "Ga", "Ga", "Ga", "N", "N", "N", "N", "N", "N", "N", "N", "Ga", "Ga", "Ga", "Ga", "Ga", "Ga", "Ga", "Ga", "N", "N", "N", "N", "N", "N", "N", "N", "Ga", "Ga", "Ga", "Ga", "Ga", "Ga", "Ga", "Ga", "N", "N", "N", "N", "N", "N", "N", "N", "Ga", "Ga", "Ga", "Ga", "Ga", "Ga", "Ga", "Ga", "Ni", "Ni", "Ni", "Ni", "Ni", "Ni", "Ni", "Ga", "Ga", "Ga", "Ga", "Ga", "Ga", "Ga", "Ga", "Ga", "Ni", "Ni", "Ni", "Ni", "Ni", "Ni", "Ga", "Ga", "Ga", "Ga", "Ga", "Ga", "Ga", "Ga", "Ga", "Ni", "Ni", "Ni", "Ni", "Ni", "Ni"], "cartesian_positions_angstrom": [[-4.586, 2.526, -16.309], [-7.246, -0.25, -16.291], [-9.92, -2.994, -16.296], [-4.314, -2.965, -16.194], [-6.957, -5.699, -16.162], [-1.634, -0.189, -16.163], [-1.886, 2.639, -16.09], [-4.527, -0.145, -16.088], [-7.18, -2.91, -16.045], [-2.893, -1.686, -14.846], [-5.497, -4.433, -14.766], [-8.171, -7.153, -14.766], [-6.019, 1.198, -14.745], [-8.65, -1.528, -14.734], [-3.366, 3.968, -14.716], [-1.687, 2.47, -13.447], [-4.327, -0.248, -13.423], [-7.147, -3.033, -13.359], [-4.701, 2.451, -13.316], [-9.833, -2.976, -13.308], [-4.349, -2.933, -13.229], [-1.669, -0.217, -13.226], [-7.182, -0.273, -13.199], [-6.866, -5.72, -13.181], [-3.186, 3.79, -12.145], [-3.197, -0.01, -10.786], [-4.77, -2.777, -10.732], [-6.419, -0.041, -10.74], [-6.374, -5.539, -10.722], [-7.929, -2.8, -10.744], [-4.835, 2.727, -10.675], [-9.524, -5.539, -10.676], [-7.954, -8.241, -10.602], [-4.806, 0.888, -10.089], [-3.195, 3.662, -10.041], [-3.19, -1.824, -10.06], [-9.518, -1.86, -10.048], [-6.36, -1.867, -10.056], [-4.798, -4.61, -10.043], [-1.607, 0.922, -10.051], [-7.969, -4.616, -10.037], [-4.792, 0.905, -8.11], [-3.194, -1.836, -8.098], [-4.785, -4.604, -8.091], [-6.37, -1.849, -8.097], [-7.964, -4.604, -8.081], [-9.541, -1.843, -8.08], [-1.605, 0.921, -8.079], [-3.19, 3.676, -8.05], [-7.97, -8.28, -7.476], [-4.789, 2.751, -7.48], [-9.564, -5.524, -7.462], [-3.195, 0.001, -7.471], [-6.379, -0.008, -7.47], [-4.777, -2.764, -7.464], [-6.376, -5.529, -7.458], [-7.961, -2.769, -7.457], [-7.965, -2.763, -5.498], [-6.376, -0.002, -5.507], [-4.787, 2.757, -5.506], [-6.373, -5.524, -5.499], [-4.781, -2.762, -5.504], [-3.192, -0.001, -5.504], [-9.562, -5.523, -5.495], [0.002, 0.002, -5.501], [-9.564, -1.844, -4.876], [-4.78, -4.604, -4.875], [-3.187, -1.841, -4.878], [-7.97, -4.605, -4.874], [-6.374, -1.842, -4.874], [-4.784, 0.919, -4.877], [-3.191, 3.68, -4.882], [-1.595, 0.918, -4.879], [-9.565, -1.841, -2.917], [-4.783, -4.602, -2.917], [-3.188, -1.841, -2.917], [-7.971, -4.602, -2.917], [-6.377, -1.841, -2.917], [-4.783, 0.92, -2.917], [-3.188, 3.682, -2.917], [-1.594, 0.92, -2.917], [-7.971, -2.761, -2.277], [-6.377, 0.0, -2.277], [-4.783, 2.761, -2.277], [-6.377, -5.522, -2.277], [-4.783, -2.761, -2.277], [-3.188, 0.0, -2.277], [-9.565, -5.522, -2.277], [0.0, 0.0, -2.277], [-7.971, -2.761, -0.32], [-6.377, 0.0, -0.32], [-4.783, 2.761, -0.32], [-6.377, -5.522, -0.32], [-4.783, -2.761, -0.32], [-3.188, 0.0, -0.32], [-9.565, -5.522, -0.32], [0.0, 0.0, -0.32], [-9.565, -1.841, 0.32], [-4.783, -4.602, 0.32], [-3.188, -1.841, 0.32], [-7.971, -4.602, 0.32], [-6.377, -1.841, 0.32], [-4.783, 0.92, 0.32], [-3.188, 3.682, 0.32], [-1.594, 0.92, 0.32], [-9.565, -1.841, 2.277], [-4.783, -4.602, 2.277], [-3.188, -1.841, 2.277], [-7.971, -4.602, 2.277], [-6.377, -1.841, 2.277], [-4.783, 0.92, 2.277], [-3.188, 3.682, 2.277], [-1.594, 0.92, 2.277], [-7.971, -2.761, 2.917], [-6.377, 0.0, 2.917], [-4.783, 2.761, 2.917], [-6.377, -5.522, 2.917], [-4.783, -2.761, 2.917], [-3.188, 0.0, 2.917], [-9.565, -5.522, 2.917], [0.0, 0.0, 2.917], [-7.973, -2.759, 4.863], [-6.375, 0.003, 4.861], [-4.78, 2.767, 4.865], [-6.378, -5.52, 4.86], [-4.78, -2.755, 4.862], [-3.187, 0.001, 4.867], [-9.566, -5.52, 4.862], [-0.002, 0.001, 4.863], [-9.571, -1.839, 5.505], [-4.782, -4.597, 5.498], [-3.186, -1.84, 5.522], [-7.974, -4.601, 5.508], [-6.378, -1.838, 5.508], [-4.781, 0.926, 5.511], [-3.186, 3.684, 5.523], [-1.594, 0.924, 5.516], [-4.78, -4.592, 7.433], [-4.78, 0.932, 7.451], [-9.582, -1.838, 7.445], [-7.975, -4.602, 7.449], [-6.383, -1.836, 7.449], [-1.594, 0.924, 7.458], [-3.179, 3.687, 7.469], [-3.183, -1.843, 7.468], [-6.369, -5.515, 8.072], [-7.989, -2.759, 8.077], [-6.376, 0.01, 8.086], [-3.192, 0.005, 8.099], [-4.79, -2.758, 8.106], [-0.012, 0.002, 8.127], [-4.767, 2.767, 8.134], [-9.56, -5.526, 8.135], [-6.346, -5.513, 10.003], [-8.033, -2.765, 10.009], [-6.386, 0.017, 10.019], [-3.201, 0.009, 10.025], [-4.817, -2.775, 10.048], [-4.719, 2.772, 10.081], [-0.02, 0.008, 10.081], [-9.526, -5.529, 10.086], [-3.186, -1.847, 10.636], [-6.434, -1.837, 10.637], [-9.607, -1.809, 10.676], [-7.919, -4.589, 10.67], [-4.79, 0.919, 10.691], [-4.763, -4.595, 10.71], [-1.634, 0.902, 10.754], [-3.124, 3.709, 10.78], [-3.162, -1.867, 12.511], [-6.819, -1.812, 12.524], [-7.548, -4.622, 12.606], [-4.868, 0.903, 12.636], [-9.72, -1.581, 12.665], [-4.734, -4.714, 12.705], [-1.887, 0.857, 12.71], [-2.659, 3.814, 12.735], [-8.893, -3.295, 14.046], [-3.519, 2.176, 14.16], [-8.825, -5.908, 14.153], [-3.448, -0.38, 14.177], [-6.343, 2.128, 14.182], [-6.091, -3.258, 14.172], [-6.147, -0.418, 14.183], [-7.16, -7.458, 15.414], [-4.935, 3.665, 15.42], [-4.742, -1.866, 15.548], [-7.741, 0.741, 15.57], [-7.415, -4.614, 15.598], [-2.033, 0.896, 15.62], [-7.596, -1.872, 15.659], [-2.27, 3.678, 15.718], [-4.874, 0.894, 15.816], [-8.559, -6.137, 16.981], [-3.264, -0.606, 16.973], [-5.954, -3.353, 16.984], [-0.587, -0.476, 17.073], [-3.267, -3.206, 17.014], [-5.932, -6.006, 17.08], [-2.1, 3.512, 18.354], [-4.763, 0.751, 18.381], [-7.435, -1.996, 18.336], [-5.002, 3.553, 18.44], [-7.653, 0.823, 18.451], [-10.308, -1.967, 18.472], [-2.037, 0.856, 18.59], [-4.708, -1.902, 18.569], [-7.358, -4.66, 18.582], [-3.574, 4.842, 19.838], [-6.219, 2.1, 19.854], [-8.864, -0.666, 19.844], [-3.555, 2.226, 19.94], [-6.205, -0.525, 19.951], [-8.853, -3.297, 19.942]]}, "structure_relaxed_in_r2scan": {"lattice_angstrom": [[-3.188, 5.523, 0.0], [-7.971, -8.284, 0.0], [2.193, 6.454, 37.463]], "species": ["Ga", "Ga", "Ga", "Ga", "Ga", "Ga", "Ga", "Ga", "Ga", "Ni", "Ni", "Ni", "Ni", "Ni", "Ni", "Ga", "Ga", "Ga", "Ga", "Ga", "Ga", "Ga", "Ga", "Ga", "Ni", "Ga", "Ga", "Ga", "Ga", "Ga", "Ga", "Ga", "Ga", "N", "N", "N", "N", "N", "N", "N", "N", "Ga", "Ga", "Ga", "Ga", "Ga", "Ga", "Ga", "Ga", "N", "N", "N", "N", "N", "N", "N", "N", "Ga", "Ga", "Ga", "Ga", "Ga", "Ga", "Ga", "Ga", "N", "N", "N", "N", "N", "N", "N", "N", "Ga", "Ga", "Ga", "Ga", "Ga", "Ga", "Ga", "Ga", "N", "N", "N", "N", "N", "N", "N", "N", "Ga", "Ga", "Ga", "Ga", "Ga", "Ga", "Ga", "Ga", "N", "N", "N", "N", "N", "N", "N", "N", "Ga", "Ga", "Ga", "Ga", "Ga", "Ga", "Ga", "Ga", "N", "N", "N", "N", "N", "N", "N", "N", "Ga", "Ga", "Ga", "Ga", "Ga", "Ga", "Ga", "Ga", "N", "N", "N", "N", "N", "N", "N", "N", "Ga", "Ga", "Ga", "Ga", "Ga", "Ga", "Ga", "Ga", "N", "N", "N", "N", "N", "N", "N", "N", "Ga", "Ga", "Ga", "Ga", "Ga", "Ga", "Ga", "Ga", "N", "N", "N", "N", "N", "N", "N", "N", "Ga", "Ga", "Ga", "Ga", "Ga", "Ga", "Ga", "Ga", "Ni", "Ni", "Ni", "Ni", "Ni", "Ni", "Ni", "Ga", "Ga", "Ga", "Ga", "Ga", "Ga", "Ga", "Ga", "Ga", "Ni", "Ni", "Ni", "Ni", "Ni", "Ni", "Ga", "Ga", "Ga", "Ga", "Ga", "Ga", "Ga", "Ga", "Ga", "Ni", "Ni", "Ni", "Ni", "Ni", "Ni"], "cartesian_positions_angstrom": [[-4.592, 2.539, -16.3], [-7.253, -0.243, -16.276], [-9.917, -2.977, -16.268], [-4.311, -2.935, -16.19], [-6.944, -5.682, -16.152], [-1.615, -0.188, -16.166], [-1.873, 2.657, -16.054], [-4.528, -0.124, -16.1], [-7.169, -2.893, -16.021], [-2.89, -1.654, -14.839], [-5.484, -4.408, -14.76], [-8.208, -7.121, -14.775], [-6.02, 1.226, -14.749], [-8.653, -1.517, -14.725], [-3.38, 3.965, -14.691], [-1.67, 2.492, -13.391], [-4.366, -0.22, -13.426], [-7.168, -3.004, -13.325], [-4.742, 2.484, -13.288], [-9.892, -2.926, -13.303], [-4.381, -2.878, -13.254], [-1.688, -0.19, -13.213], [-7.186, -0.237, -13.194], [-6.87, -5.672, -13.205], [-3.206, 3.811, -12.132], [-3.194, -0.013, -10.807], [-4.763, -2.774, -10.764], [-6.45, -0.05, -10.77], [-6.383, -5.544, -10.761], [-7.903, -2.815, -10.767], [-4.831, 2.722, -10.686], [-9.533, -5.536, -10.7], [-7.948, -8.231, -10.622], [-4.813, 0.876, -10.1], [-3.198, 3.666, -10.037], [-3.187, -1.829, -10.054], [-9.502, -1.864, -10.053], [-6.348, -1.867, -10.049], [-4.813, -4.604, -10.044], [-1.606, 0.925, -10.047], [-7.972, -4.627, -10.029], [-4.794, 0.902, -8.132], [-3.192, -1.836, -8.11], [-4.79, -4.601, -8.11], [-6.364, -1.849, -8.111], [-7.966, -4.605, -8.094], [-9.533, -1.843, -8.1], [-1.605, 0.925, -8.092], [-3.189, 3.68, -8.073], [-7.966, -8.278, -7.471], [-4.784, 2.751, -7.476], [-9.568, -5.52, -7.453], [-3.195, 0.003, -7.464], [-6.381, -0.005, -7.467], [-4.774, -2.762, -7.454], [-6.376, -5.53, -7.452], [-7.955, -2.768, -7.449], [-7.966, -2.763, -5.505], [-6.379, -0.003, -5.517], [-4.787, 2.755, -5.516], [-6.375, -5.526, -5.507], [-4.782, -2.763, -5.51], [-3.194, -0.001, -5.512], [-9.566, -5.523, -5.502], [0.001, 0.002, -5.511], [-9.565, -1.845, -4.867], [-4.782, -4.604, -4.867], [-3.187, -1.841, -4.87], [-7.971, -4.605, -4.865], [-6.375, -1.841, -4.866], [-4.785, 0.919, -4.869], [-3.193, 3.681, -4.873], [-1.596, 0.918, -4.871], [-9.565, -1.841, -2.917], [-4.783, -4.602, -2.917], [-3.188, -1.841, -2.917], [-7.971, -4.602, -2.917], [-6.377, -1.841, -2.917], [-4.783, 0.92, -2.917], [-3.188, 3.682, -2.917], [-1.594, 0.92, -2.917], [-7.971, -2.761, -2.277], [-6.377, 0.0, -2.277], [-4.783, 2.761, -2.277], [-6.377, -5.522, -2.277], [-4.783, -2.761, -2.277], [-3.188, 0.0, -2.277], [-9.565, -5.522, -2.277], [0.0, 0.0, -2.277], [-7.971, -2.761, -0.32], [-6.377, 0.0, -0.32], [-4.783, 2.761, -0.32], [-6.377, -5.522, -0.32], [-4.783, -2.761, -0.32], [-3.188, 0.0, -0.32], [-9.565, -5.522, -0.32], [0.0, 0.0, -0.32], [-9.565, -1.841, 0.32], [-4.783, -4.602, 0.32], [-3.188, -1.841, 0.32], [-7.971, -4.602, 0.32], [-6.377, -1.841, 0.32], [-4.783, 0.92, 0.32], [-3.188, 3.682, 0.32], [-1.594, 0.92, 0.32], [-9.565, -1.841, 2.277], [-4.783, -4.602, 2.277], [-3.188, -1.841, 2.277], [-7.971, -4.602, 2.277], [-6.377, -1.841, 2.277], [-4.783, 0.92, 2.277], [-3.188, 3.682, 2.277], [-1.594, 0.92, 2.277], [-7.971, -2.761, 2.917], [-6.377, 0.0, 2.917], [-4.783, 2.761, 2.917], [-6.377, -5.522, 2.917], [-4.783, -2.761, 2.917], [-3.188, 0.0, 2.917], [-9.565, -5.522, 2.917], [0.0, 0.0, 2.917], [-7.976, -2.763, 4.87], [-6.378, -0.002, 4.87], [-4.784, 2.761, 4.873], [-6.382, -5.524, 4.869], [-4.784, -2.759, 4.869], [-3.191, -0.004, 4.875], [-9.571, -5.526, 4.869], [-0.006, -0.004, 4.87], [-9.575, -1.844, 5.499], [-4.784, -4.6, 5.495], [-3.189, -1.845, 5.52], [-7.979, -4.606, 5.501], [-6.38, -1.843, 5.504], [-4.785, 0.921, 5.51], [-3.19, 3.678, 5.518], [-1.599, 0.919, 5.511], [-4.78, -4.595, 7.445], [-4.786, 0.923, 7.464], [-9.585, -1.845, 7.451], [-7.98, -4.607, 7.454], [-6.386, -1.845, 7.46], [-1.599, 0.918, 7.466], [-3.184, 3.678, 7.478], [-3.189, -1.851, 7.482], [-6.372, -5.519, 8.053], [-7.993, -2.765, 8.071], [-6.38, 0.0, 8.082], [-3.196, -0.003, 8.095], [-4.793, -2.762, 8.112], [-0.017, -0.006, 8.112], [-4.772, 2.76, 8.13], [-9.561, -5.532, 8.127], [-6.354, -5.519, 9.996], [-8.038, -2.777, 10.02], [-6.398, -0.009, 10.034], [-3.208, -0.008, 10.039], [-4.828, -2.789, 10.082], [-4.73, 2.754, 10.095], [-0.026, -0.006, 10.081], [-9.527, -5.541, 10.099], [-3.19, -1.861, 10.648], [-6.448, -1.855, 10.65], [-9.62, -1.814, 10.646], [-7.919, -4.602, 10.662], [-4.8, 0.9, 10.686], [-4.77, -4.614, 10.696], [-1.64, 0.89, 10.74], [-3.13, 3.694, 10.767], [-3.135, -1.862, 12.547], [-6.911, -1.857, 12.562], [-7.507, -4.64, 12.617], [-4.886, 0.885, 12.628], [-9.724, -1.562, 12.648], [-4.757, -4.799, 12.714], [-1.887, 0.847, 12.71], [-2.631, 3.824, 12.736], [-8.868, -3.258, 14.0], [-3.558, 2.205, 14.145], [-8.877, -5.875, 14.116], [-3.446, -0.332, 14.159], [-6.309, 2.098, 14.183], [-5.992, -3.257, 14.167], [-6.122, -0.434, 14.164], [-7.138, -7.441, 15.384], [-4.946, 3.693, 15.397], [-4.715, -1.843, 15.526], [-7.715, 0.733, 15.546], [-7.42, -4.588, 15.533], [-2.029, 0.926, 15.593], [-7.564, -1.864, 15.645], [-2.266, 3.714, 15.679], [-4.857, 0.911, 15.806], [-8.539, -6.113, 16.932], [-3.245, -0.59, 16.942], [-5.946, -3.359, 16.928], [-0.582, -0.452, 17.022], [-3.272, -3.193, 16.975], [-5.938, -5.987, 17.02], [-2.099, 3.52, 18.307], [-4.754, 0.754, 18.36], [-7.431, -1.99, 18.297], [-4.994, 3.562, 18.393], [-7.651, 0.834, 18.404], [-10.286, -1.96, 18.41], [-2.026, 0.882, 18.541], [-4.703, -1.89, 18.524], [-7.346, -4.65, 18.541], [-3.57, 4.858, 19.786], [-6.223, 2.11, 19.818], [-8.852, -0.653, 19.81], [-3.552, 2.244, 19.901], [-6.202, -0.515, 19.908], [-8.839, -3.287, 19.896]]}}, {"contact_face": "(01-11)", "contact_strains_percent": [2.8, -4.9], "area_angstrom2": 70.4, "formula": "Ga117N72Ni30", "electron_barrier_eV": 1.45, "hole_barrier_eV": 1.7, "interface_energy_J_per_m2": 1.79, "rough_electron_barrier_at_the_opposite_face_eV": 0.9, "k_mesh": [4, 2, 1], "largest_force_eV_per_angstrom": 0.074, "relaxation_settled": true, "thickest_mixed_layer_angstrom": 0.0, "contact_atoms": 75, "contact_atoms_over_3.6_angstrom_from_the_semiconductors": 53, "structure_from_the_learned_potential": {"lattice_angstrom": [[-3.188, 5.523, 0.0], [-7.971, -8.284, 0.0], [4.009, 3.77, 38.322]], "species": ["Ni", "Ni", "Ni", "Ga", "Ga", "Ga", "Ga", "Ga", "Ga", "Ni", "Ni", "Ni", "Ga", "Ga", "Ga", "Ni", "Ni", "Ni", "Ga", "Ga", "Ga", "Ni", "Ga", "Ga", "Ga", "Ga", "Ga", "Ga", "Ga", "Ga", "N", "N", "N", "N", "N", "N", "N", "N", "Ga", "Ga", "Ga", "Ga", "Ga", "Ga", "Ga", "Ga", "N", "N", "N", "N", "N", "N", "N", "N", "Ga", "Ga", "Ga", "Ga", "Ga", "Ga", "Ga", "Ga", "N", "N", "N", "N", "N", "N", "N", "N", "Ga", "Ga", "Ga", "Ga", "Ga", "Ga", "Ga", "Ga", "N", "N", "N", "N", "N", "N", "N", "N", "Ga", "Ga", "Ga", "Ga", "Ga", "Ga", "Ga", "Ga", "N", "N", "N", "N", "N", "N", "N", "N", "Ga", "Ga", "Ga", "Ga", "Ga", "Ga", "Ga", "Ga", "N", "N", "N", "N", "N", "N", "N", "N", "Ga", "Ga", "Ga", "Ga", "Ga", "Ga", "Ga", "Ga", "N", "N", "N", "N", "N", "N", "N", "N", "Ga", "Ga", "Ga", "Ga", "Ga", "Ga", "Ga", "Ga", "N", "N", "N", "N", "N", "N", "N", "N", "Ga", "Ga", "Ga", "Ga", "Ga", "Ga", "Ga", "Ga", "N", "N", "N", "N", "N", "N", "N", "N", "Ga", "Ga", "Ga", "Ga", "Ni", "Ni", "Ga", "Ga", "Ni", "Ni", "Ni", "Ga", "Ga", "Ga", "Ga", "Ga", "Ga", "Ni", "Ni", "Ni", "Ga", "Ga", "Ga", "Ni", "Ni", "Ni", "Ga", "Ga", "Ga", "Ga", "Ga", "Ga", "Ni", "Ni", "Ni", "Ga", "Ga", "Ga", "Ni", "Ni", "Ni", "Ga", "Ga", "Ga", "Ga", "Ga", "Ga", "Ni", "Ni", "Ni", "Ga", "Ga", "Ga"], "cartesian_positions_angstrom": [[-5.92, -5.201, -15.942], [-1.668, 2.189, -15.982], [-5.367, 1.26, -15.932], [-4.406, -3.264, -15.641], [-8.113, -4.144, -15.573], [-3.856, 3.219, -15.587], [-1.228, 0.123, -14.74], [-4.928, -0.792, -14.712], [-8.636, -1.657, -14.646], [-7.697, -6.134, -14.173], [-3.39, 1.259, -14.206], [-7.085, 0.326, -14.12], [-6.059, -4.588, -13.373], [-1.839, 2.951, -13.452], [-5.532, 1.944, -13.424], [-4.562, -2.74, -13.275], [-8.18, -3.53, -13.163], [-4.072, 3.747, -13.102], [-10.37, -2.696, -13.041], [-6.655, -1.722, -12.948], [-3.088, -0.9, -13.016], [-1.46, 0.771, -12.442], [-4.76, -2.728, -10.847], [-7.998, -2.797, -10.8], [-4.758, 2.816, -10.794], [-9.556, -5.556, -10.697], [-3.18, 0.017, -10.623], [-3.203, 5.484, -10.591], [-6.407, 0.001, -10.733], [-6.395, -5.514, -10.608], [-4.808, 0.946, -10.14], [-6.389, -1.847, -10.089], [-4.788, -4.582, -10.103], [-1.592, 0.918, -9.976], [-3.179, -1.844, -10.043], [-7.99, -4.614, -10.045], [-9.56, -1.841, -10.06], [-3.158, 3.646, -10.016], [-3.192, -1.852, -8.096], [-6.376, -1.846, -8.123], [-4.797, 0.927, -8.12], [-3.184, 3.659, -8.056], [-7.978, -4.602, -8.07], [-4.78, -4.59, -8.111], [-9.552, -1.845, -8.076], [-1.592, 0.916, -8.009], [-6.382, -0.002, -7.498], [-6.372, -5.521, -7.482], [-3.209, -0.003, -7.476], [-3.175, 5.51, -7.456], [-4.79, -2.762, -7.478], [-7.964, -2.763, -7.469], [-4.788, 2.752, -7.466], [-1.587, 2.758, -7.434], [-7.965, -2.759, -5.503], [-6.377, 0.0, -5.52], [-4.788, 2.756, -5.502], [-6.371, -5.521, -5.507], [-4.785, -2.761, -5.512], [-3.2, -0.004, -5.503], [-9.562, -5.522, -5.478], [0.006, -0.004, -5.489], [-9.562, -1.84, -4.88], [-4.78, -4.602, -4.884], [-3.191, -1.843, -4.88], [-7.965, -4.601, -4.877], [-6.375, -1.837, -4.882], [-4.788, 0.918, -4.878], [-3.192, 3.677, -4.874], [-1.597, 0.913, -4.879], [-9.565, -1.841, -2.917], [-4.783, -4.602, -2.917], [-3.188, -1.841, -2.917], [-7.971, -4.602, -2.917], [-6.377, -1.841, -2.917], [-4.783, 0.92, -2.917], [-3.188, 3.682, -2.917], [-1.594, 0.92, -2.917], [-7.971, -2.761, -2.277], [-6.377, 0.0, -2.277], [-4.783, 2.761, -2.277], [-6.377, -5.522, -2.277], [-4.783, -2.761, -2.277], [-3.188, 0.0, -2.277], [-9.565, -5.522, -2.277], [0.0, 0.0, -2.277], [-7.971, -2.761, -0.32], [-6.377, 0.0, -0.32], [-4.783, 2.761, -0.32], [-6.377, -5.522, -0.32], [-4.783, -2.761, -0.32], [-3.188, 0.0, -0.32], [-9.565, -5.522, -0.32], [0.0, 0.0, -0.32], [-9.565, -1.841, 0.32], [-4.783, -4.602, 0.32], [-3.188, -1.841, 0.32], [-7.971, -4.602, 0.32], [-6.377, -1.841, 0.32], [-4.783, 0.92, 0.32], [-3.188, 3.682, 0.32], [-1.594, 0.92, 0.32], [-9.565, -1.841, 2.277], [-4.783, -4.602, 2.277], [-3.188, -1.841, 2.277], [-7.971, -4.602, 2.277], [-6.377, -1.841, 2.277], [-4.783, 0.92, 2.277], [-3.188, 3.682, 2.277], [-1.594, 0.92, 2.277], [-7.971, -2.761, 2.917], [-6.377, 0.0, 2.917], [-4.783, 2.761, 2.917], [-6.377, -5.522, 2.917], [-4.783, -2.761, 2.917], [-3.188, 0.0, 2.917], [-9.565, -5.522, 2.917], [0.0, 0.0, 2.917], [-7.976, -2.758, 4.866], [-6.373, 0.006, 4.864], [-4.775, 2.767, 4.869], [-6.385, -5.523, 4.866], [-4.782, -2.752, 4.861], [-3.179, 0.002, 4.869], [-9.566, -5.524, 4.873], [-0.001, -0.0, 4.875], [-9.569, -1.841, 5.517], [-4.788, -4.596, 5.477], [-3.184, -1.841, 5.508], [-7.978, -4.597, 5.514], [-6.382, -1.837, 5.498], [-4.773, 0.924, 5.499], [-3.182, 3.682, 5.528], [-1.592, 0.922, 5.533], [-4.797, -4.585, 7.411], [-6.386, -1.829, 7.443], [-4.761, 0.931, 7.444], [-7.98, -4.591, 7.465], [-3.182, -1.849, 7.46], [-9.574, -1.843, 7.472], [-3.173, 3.678, 7.488], [-1.591, 0.915, 7.495], [-6.382, 0.031, 8.02], [-6.379, -5.512, 8.066], [-4.798, -2.758, 8.07], [-4.772, 2.763, 8.111], [-3.192, -0.018, 8.118], [-7.972, -2.75, 8.118], [-3.189, 5.514, 8.142], [-9.547, -5.528, 8.157], [-6.397, 0.107, 9.935], [-6.364, -5.484, 10.001], [-4.83, -2.764, 10.016], [-3.235, -0.072, 10.074], [-4.763, 2.752, 10.073], [-7.957, -2.711, 10.076], [-3.202, 5.496, 10.104], [-9.511, -5.53, 10.127], [-6.361, -1.724, 10.614], [-9.592, -1.805, 10.642], [-4.798, -4.598, 10.688], [-4.782, 0.917, 10.698], [-3.222, -1.936, 10.711], [-1.627, 0.87, 10.73], [-7.909, -4.549, 10.745], [-3.151, 3.661, 10.74], [-6.085, -0.944, 12.39], [-9.582, -1.552, 12.542], [-3.413, -2.822, 12.537], [-2.162, 0.709, 12.614], [-4.632, 1.196, 12.664], [-4.88, -4.948, 12.672], [-3.072, 3.362, 12.688], [-7.337, -4.374, 12.68], [-5.524, -2.739, 13.821], [-9.264, -3.57, 13.88], [-1.837, -1.644, 13.889], [-4.064, -0.638, 14.123], [-0.263, 0.268, 14.189], [-7.714, -1.558, 14.215], [-4.576, 1.809, 15.044], [-8.823, -5.572, 15.063], [-5.054, -4.665, 15.112], [-7.282, -3.595, 15.52], [-3.566, -2.621, 15.55], [-3.025, 3.793, 15.569], [-1.99, -0.925, 16.147], [-5.719, -1.864, 16.103], [-9.424, -2.784, 16.157], [-8.402, -7.439, 16.604], [-4.162, -0.1, 16.623], [-7.869, -1.022, 16.643], [-2.678, 1.889, 16.96], [-6.351, 0.987, 16.964], [-6.882, -5.467, 16.962], [-3.159, 4.351, 18.038], [-3.692, -2.097, 18.027], [-7.398, -3.026, 18.022], [-2.178, -0.072, 18.398], [-5.896, -1.004, 18.386], [-9.618, -1.917, 18.405], [-4.338, 0.738, 18.923], [-8.048, -0.182, 18.924], [-8.592, -6.612, 18.899], [-2.772, 2.452, 19.495], [-6.484, 1.536, 19.493], [-7.011, -4.912, 19.486], [-4.977, 3.548, 19.864], [-5.504, -2.89, 19.856], [-9.225, -3.812, 19.86], [-2.312, 0.46, 20.893], [-6.007, -0.446, 20.891], [-9.748, -1.377, 20.897], [-4.506, 1.553, 21.24], [-5.038, -4.897, 21.219], [-8.768, -5.817, 21.197], [-3.476, -3.144, 21.796], [-7.201, -4.062, 21.771], [-2.944, 3.313, 21.803]]}, "structure_relaxed_in_r2scan": {"lattice_angstrom": [[-3.188, 5.523, 0.0], [-7.971, -8.284, 0.0], [3.938, 3.774, 38.29]], "species": ["Ni", "Ni", "Ni", "Ga", "Ga", "Ga", "Ga", "Ga", "Ga", "Ni", "Ni", "Ni", "Ga", "Ga", "Ga", "Ni", "Ni", "Ni", "Ga", "Ga", "Ga", "Ni", "Ga", "Ga", "Ga", "Ga", "Ga", "Ga", "Ga", "Ga", "N", "N", "N", "N", "N", "N", "N", "N", "Ga", "Ga", "Ga", "Ga", "Ga", "Ga", "Ga", "Ga", "N", "N", "N", "N", "N", "N", "N", "N", "Ga", "Ga", "Ga", "Ga", "Ga", "Ga", "Ga", "Ga", "N", "N", "N", "N", "N", "N", "N", "N", "Ga", "Ga", "Ga", "Ga", "Ga", "Ga", "Ga", "Ga", "N", "N", "N", "N", "N", "N", "N", "N", "Ga", "Ga", "Ga", "Ga", "Ga", "Ga", "Ga", "Ga", "N", "N", "N", "N", "N", "N", "N", "N", "Ga", "Ga", "Ga", "Ga", "Ga", "Ga", "Ga", "Ga", "N", "N", "N", "N", "N", "N", "N", "N", "Ga", "Ga", "Ga", "Ga", "Ga", "Ga", "Ga", "Ga", "N", "N", "N", "N", "N", "N", "N", "N", "Ga", "Ga", "Ga", "Ga", "Ga", "Ga", "Ga", "Ga", "N", "N", "N", "N", "N", "N", "N", "N", "Ga", "Ga", "Ga", "Ga", "Ga", "Ga", "Ga", "Ga", "N", "N", "N", "N", "N", "N", "N", "N", "Ga", "Ga", "Ga", "Ga", "Ni", "Ni", "Ga", "Ga", "Ni", "Ni", "Ni", "Ga", "Ga", "Ga", "Ga", "Ga", "Ga", "Ni", "Ni", "Ni", "Ga", "Ga", "Ga", "Ni", "Ni", "Ni", "Ga", "Ga", "Ga", "Ga", "Ga", "Ga", "Ni", "Ni", "Ni", "Ga", "Ga", "Ga", "Ni", "Ni", "Ni", "Ga", "Ga", "Ga", "Ga", "Ga", "Ga", "Ni", "Ni", "Ni", "Ga", "Ga", "Ga"], "cartesian_positions_angstrom": [[-5.85, -5.232, -15.877], [-1.595, 2.154, -15.967], [-5.301, 1.223, -15.902], [-4.338, -3.292, -15.618], [-8.033, -4.174, -15.554], [-3.784, 3.181, -15.616], [-1.182, 0.068, -14.776], [-4.874, -0.82, -14.699], [-8.589, -1.695, -14.614], [-7.653, -6.179, -14.145], [-3.328, 1.246, -14.216], [-7.031, 0.276, -14.061], [-5.988, -4.666, -13.255], [-1.795, 2.935, -13.454], [-5.475, 1.921, -13.442], [-4.502, -2.771, -13.276], [-8.126, -3.576, -13.137], [-4.031, 3.72, -13.097], [-10.33, -2.742, -13.04], [-6.575, -1.788, -12.93], [-3.05, -0.914, -13.0], [-1.412, 0.758, -12.546], [-4.758, -2.722, -10.857], [-8.017, -2.793, -10.794], [-4.764, 2.819, -10.802], [-9.56, -5.582, -10.696], [-3.158, 0.023, -10.646], [-3.23, 5.513, -10.618], [-6.42, 0.019, -10.728], [-6.406, -5.486, -10.751], [-4.8, 0.946, -10.145], [-6.397, -1.836, -10.103], [-4.799, -4.565, -10.101], [-1.604, 0.917, -9.912], [-3.18, -1.84, -10.044], [-8.0, -4.615, -10.053], [-9.573, -1.811, -10.085], [-3.162, 3.658, -10.03], [-3.195, -1.844, -8.106], [-6.385, -1.834, -8.135], [-4.796, 0.934, -8.134], [-3.186, 3.669, -8.076], [-7.983, -4.599, -8.097], [-4.796, -4.582, -8.134], [-9.563, -1.825, -8.112], [-1.599, 0.923, -7.99], [-6.388, 0.012, -7.5], [-6.379, -5.511, -7.476], [-3.219, -0.0, -7.458], [-3.173, 5.517, -7.449], [-4.798, -2.753, -7.479], [-7.974, -2.752, -7.48], [-4.789, 2.758, -7.464], [-1.593, 2.772, -7.424], [-7.972, -2.755, -5.517], [-6.384, 0.004, -5.528], [-4.79, 2.758, -5.506], [-6.378, -5.518, -5.514], [-4.792, -2.759, -5.518], [-3.208, -0.003, -5.5], [-9.566, -5.515, -5.481], [0.007, -0.002, -5.494], [-9.564, -1.835, -4.874], [-4.785, -4.599, -4.881], [-3.196, -1.844, -4.876], [-7.968, -4.594, -4.872], [-6.381, -1.834, -4.882], [-4.795, 0.921, -4.873], [-3.197, 3.68, -4.867], [-1.6, 0.916, -4.876], [-9.565, -1.841, -2.917], [-4.783, -4.602, -2.917], [-3.188, -1.841, -2.917], [-7.971, -4.602, -2.917], [-6.377, -1.841, -2.917], [-4.783, 0.92, -2.917], [-3.188, 3.682, -2.917], [-1.594, 0.92, -2.917], [-7.971, -2.761, -2.277], [-6.377, 0.0, -2.277], [-4.783, 2.761, -2.277], [-6.377, -5.522, -2.277], [-4.783, -2.761, -2.277], [-3.188, 0.0, -2.277], [-9.565, -5.522, -2.277], [0.0, 0.0, -2.277], [-7.971, -2.761, -0.32], [-6.377, 0.0, -0.32], [-4.783, 2.761, -0.32], [-6.377, -5.522, -0.32], [-4.783, -2.761, -0.32], [-3.188, 0.0, -0.32], [-9.565, -5.522, -0.32], [0.0, 0.0, -0.32], [-9.565, -1.841, 0.32], [-4.783, -4.602, 0.32], [-3.188, -1.841, 0.32], [-7.971, -4.602, 0.32], [-6.377, -1.841, 0.32], [-4.783, 0.92, 0.32], [-3.188, 3.682, 0.32], [-1.594, 0.92, 0.32], [-9.565, -1.841, 2.277], [-4.783, -4.602, 2.277], [-3.188, -1.841, 2.277], [-7.971, -4.602, 2.277], [-6.377, -1.841, 2.277], [-4.783, 0.92, 2.277], [-3.188, 3.682, 2.277], [-1.594, 0.92, 2.277], [-7.971, -2.761, 2.917], [-6.377, 0.0, 2.917], [-4.783, 2.761, 2.917], [-6.377, -5.522, 2.917], [-4.783, -2.761, 2.917], [-3.188, 0.0, 2.917], [-9.565, -5.522, 2.917], [0.0, 0.0, 2.917], [-7.978, -2.758, 4.87], [-6.374, 0.006, 4.867], [-4.775, 2.768, 4.873], [-6.386, -5.523, 4.871], [-4.784, -2.753, 4.864], [-3.179, 0.002, 4.874], [-9.566, -5.524, 4.878], [-0.001, -0.0, 4.88], [-9.57, -1.84, 5.518], [-4.789, -4.597, 5.473], [-3.185, -1.84, 5.504], [-7.978, -4.596, 5.514], [-6.383, -1.837, 5.492], [-4.773, 0.926, 5.494], [-3.181, 3.684, 5.529], [-1.59, 0.923, 5.533], [-4.795, -4.584, 7.412], [-6.384, -1.826, 7.442], [-4.759, 0.936, 7.443], [-7.98, -4.588, 7.471], [-3.181, -1.845, 7.46], [-9.574, -1.84, 7.478], [-3.169, 3.684, 7.496], [-1.587, 0.919, 7.502], [-6.377, 0.034, 8.01], [-6.378, -5.509, 8.062], [-4.795, -2.756, 8.059], [-4.768, 2.77, 8.103], [-3.19, -0.012, 8.108], [-7.969, -2.744, 8.117], [-3.186, 5.519, 8.149], [-9.544, -5.524, 8.164], [-6.393, 0.108, 9.933], [-6.362, -5.477, 10.003], [-4.829, -2.769, 10.014], [-3.241, -0.059, 10.07], [-4.762, 2.756, 10.071], [-7.955, -2.708, 10.082], [-3.204, 5.497, 10.125], [-9.512, -5.525, 10.147], [-6.354, -1.722, 10.612], [-9.589, -1.797, 10.646], [-4.792, -4.602, 10.659], [-4.785, 0.928, 10.67], [-3.224, -1.927, 10.688], [-1.632, 0.871, 10.74], [-7.902, -4.545, 10.757], [-3.152, 3.663, 10.75], [-6.072, -0.958, 12.395], [-9.528, -1.561, 12.537], [-3.398, -2.764, 12.527], [-2.193, 0.68, 12.622], [-4.661, 1.181, 12.658], [-4.855, -4.926, 12.662], [-3.105, 3.336, 12.706], [-7.292, -4.31, 12.696], [-5.509, -2.755, 13.823], [-9.276, -3.578, 13.877], [-1.848, -1.62, 13.907], [-4.078, -0.622, 14.13], [-0.256, 0.291, 14.152], [-7.701, -1.549, 14.212], [-4.597, 1.803, 15.046], [-8.838, -5.579, 15.053], [-5.046, -4.672, 15.119], [-7.283, -3.621, 15.467], [-3.564, -2.633, 15.536], [-3.034, 3.79, 15.534], [-1.995, -0.933, 16.138], [-5.72, -1.894, 16.081], [-9.42, -2.806, 16.141], [-8.4, -7.456, 16.595], [-4.169, -0.115, 16.618], [-7.871, -1.039, 16.635], [-2.688, 1.881, 16.941], [-6.352, 0.977, 16.964], [-6.881, -5.482, 16.937], [-3.169, 4.33, 18.016], [-3.69, -2.107, 18.016], [-7.41, -3.04, 17.997], [-2.182, -0.091, 18.383], [-5.897, -1.037, 18.355], [-9.63, -1.942, 18.384], [-4.347, 0.708, 18.918], [-8.046, -0.216, 18.911], [-8.603, -6.625, 18.871], [-2.787, 2.431, 19.477], [-6.491, 1.52, 19.468], [-7.014, -4.937, 19.439], [-4.97, 3.515, 19.855], [-5.504, -2.92, 19.835], [-9.233, -3.848, 19.832], [-2.314, 0.422, 20.874], [-6.008, -0.468, 20.862], [-9.766, -1.419, 20.86], [-4.5, 1.513, 21.236], [-5.046, -4.932, 21.19], [-8.777, -5.855, 21.17], [-3.476, -3.16, 21.762], [-7.217, -4.085, 21.72], [-2.952, 3.283, 21.793]]}}], "notes_on_the_results": {"notes": ["the search could add or remove atoms at the chemical potentials given, as if from a reservoir, and the interface energy includes what that gained; had the two crystals been their only source, with pure elements left over, the same cells would give 1.68 J/m², or less if those elements reacted in turn"]}, "run_times": ["structure search with the learned potential PET-MAD, 3 runs (182 to 219 atoms): 932 to 1,245 s each on 16 vCPUs (AMD EPYC).", "r²SCAN relaxation in our DFT code, 2 runs (214 to 219 atoms): 368 to 734 s each on 16 vCPUs (AMD EPYC, Intel Xeon).", "r²SCAN single point in our DFT code (214 atoms): 1,245 s on 16 vCPUs (Intel Xeon).", "r²SCAN single point in our DFT code (219 atoms): 225 s on 16 vCPUs (Intel Xeon)."]}